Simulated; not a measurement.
{"conductor": "Ta2N (anti-CdI2 type)", "space_group": "P-3m1 (164)", "shape": "a free-standing (0001) film with both faces ending in Ta that, as cut, lies 1.26 Å above the next layer, of N", "atoms_in_the_bare_cut's_repeat": "Ta12N6", "nominal_thickness_nm_at_r²SCAN's_lattice": 2.94, "series": ["The (0001) films of Ta2N (anti-CdI2 type) with both faces ending in Ta that, as cut, lies 1.26 Å above the next layer, of N", "Conductors' bare films of about 3 nm in thickness"], "about": "The ballistic conductance counts the channels that are open along the current, with the atoms at rest. It's the most that this perfect periodic structure could pass, with ideal contacts, and isn't a resistivity: a real line conducts far less once it's longer than a mean free path, and roughness can scatter its surface's states most.", "method": "Plane-wave PAW DFT in VASP, in r²SCAN, PBEsol, RPBE and PBEsol+SOC, at 450 eV, with the datasets N and Ta_pv, about 15 Å of vacuum and no dipole correction. The structure is r²SCAN's, and in PBEsol and RPBE it's scaled evenly to that method's own bulk volume, without being relaxed again. PBEsol+SOC adds spin–orbit coupling to PBEsol's converged potential, without further self-consistency. The self-consistent run, which gives the work function, has a Gaussian smearing of 0.06 eV, and k-points that span 60 Å or more. In its fixed potential we took the bands and their slopes at 613 k-points in r²SCAN, on a mesh that is 2 times as fine near the Fermi level. Our own script then continued each level linearly across its cell of that mesh, found the chemical potential at 300 K, and averaged the number of open channels over the electrons' energies. The bulk's values are calculated likewise, along the same direction. The nominal thickness is that of a layer that holds the conductor's atoms at the bulk's mean volume for an atom. The excess energy is at 0 K, over as much of the bulk crystal as its atoms make. 1 fΩ m² is 10⁻¹⁵ Ω m², and one quantum is 77.5 µS.", "structure_found_by": "It's a flat cut through the crystal. It keeps r²SCAN's bulk lattice along its plane, in the shortest repeat. PBEsol relaxed all its atoms, both as cut and from a shaken start with no symmetry. The shaken one ended no lower, to within 7 meV, so r²SCAN then relaxed the other. Longer repeats and other packings weren't searched, so it needn't be the lowest form, and a real film might reconstruct or break up. r²SCAN's relaxation has 0.1 eV of smearing, and k-points that span 40 Å or more. With those it also tried a start with parallel moments and one with mixed signs. No moment of 0.1 μB stayed that lowers the cell by 3 meV, so the final runs start with no spin.", "tests": "Our sums gave free electrons' exact conductance within 1% in one, two and three dimensions, but they can miscount at a node or a small gap, usually upwards, unless the mesh there is very fine. Several metals' bulk conductances are within about 1% of those that a second code, our DFT code, gave by another method, and CoSi's and CuAl2's within 3%. A finer mesh moved most tested bulks' by at most about 1%. In seven films, of Cu, Ru, Mo, NiAl, MoP, CoSi and NbAs, a cutoff of 600 eV, 5 Å more vacuum, denser k-points or a finer mesh for the bands moved r²SCAN's conductance by at most 1.1%, its excess energy by 0.4% and its work function by 0.03 eV (0.7%). ", "lab_check": "The conductance hasn't been checked against measurements. The work functions missed our check, on 24 clean faces of ten elements, in films of 1.5 nm or more, against Derry, Kern and Worth's recommended values (as arXiv:1902.07811 quotes them). On average r²SCAN's were 0.28 eV (5.9%) off, PBEsol's 0.20 eV (4.2%) and RPBE's 0.41 eV (8.7%), mostly too low, where our mark was 5%. Their changes between faces were 38 to 43% off, against a mark of 35%, though about 89% had the right sign.", "results": {"r²SCAN": {"ballistic_conductance_along": {"[11-20]": {"in_quanta_of_2e2_over_h_per_nm_of_width": 21.0, "per_area_of_the_cross_section_per_fOhm_m2": 0.555, "the_bulk's_per_fOhm_m2": 0.703, "over_the_bulk's": 0.789, "quanta_with_the_chemical_potential_shifted_by_eV": {"-0.2": 19.4, "-0.1": 19.4, "+0.1": 21.4, "+0.2": 22.3}, "conductivity_over_the_bulk's_if_all_states_had_one_lifetime": 0.573}, "[1-100]": {"in_quanta_of_2e2_over_h_per_nm_of_width": 20.6, "per_area_of_the_cross_section_per_fOhm_m2": 0.545, "the_bulk's_per_fOhm_m2": 0.706, "over_the_bulk's": 0.771, "quanta_with_the_chemical_potential_shifted_by_eV": {"-0.2": 18.6, "-0.1": 19.0, "+0.1": 20.9, "+0.2": 21.7}, "conductivity_over_the_bulk's_if_all_states_had_one_lifetime": 0.573}}, "density_of_states_at_the_chemical_potential_per_eV_and_atom_of_the_conductor": 0.447, "the_bulk's_density_of_states": 0.38, "work_function_eV": 4.93, "excess_energy_eV_per_atom": 0.177, "excess_energy_per_nominal_surface_J_m2": 3.11}, "PBEsol": {"lengths_scaled_by": 0.9957, "ballistic_conductance_along": {"[11-20]": {"in_quanta_of_2e2_over_h_per_nm_of_width": 21.5, "per_area_of_the_cross_section_per_fOhm_m2": 0.569, "the_bulk's_per_fOhm_m2": 0.692, "over_the_bulk's": 0.822, "quanta_with_the_chemical_potential_shifted_by_eV": {"-0.2": 24.3, "-0.1": 21.3, "+0.1": 22.0, "+0.2": 22.5}, "conductivity_over_the_bulk's_if_all_states_had_one_lifetime": 0.615}, "[1-100]": {"in_quanta_of_2e2_over_h_per_nm_of_width": 21.3, "per_area_of_the_cross_section_per_fOhm_m2": 0.563, "the_bulk's_per_fOhm_m2": 0.697, "over_the_bulk's": 0.808, "quanta_with_the_chemical_potential_shifted_by_eV": {"-0.2": 23.5, "-0.1": 21.0, "+0.1": 21.6, "+0.2": 22.1}, "conductivity_over_the_bulk's_if_all_states_had_one_lifetime": 0.615}}, "density_of_states_at_the_chemical_potential_per_eV_and_atom_of_the_conductor": 0.473, "the_bulk's_density_of_states": 0.377, "work_function_eV": 4.99, "excess_energy_eV_per_atom": 0.181, "excess_energy_per_nominal_surface_J_m2": 3.21}, "RPBE": {"lengths_scaled_by": 1.009, "ballistic_conductance_along": {"[11-20]": {"in_quanta_of_2e2_over_h_per_nm_of_width": 20.8, "per_area_of_the_cross_section_per_fOhm_m2": 0.543, "the_bulk's_per_fOhm_m2": 0.679, "over_the_bulk's": 0.8, "quanta_with_the_chemical_potential_shifted_by_eV": {"-0.2": 22.2, "-0.1": 19.7, "+0.1": 21.5, "+0.2": 22.4}, "conductivity_over_the_bulk's_if_all_states_had_one_lifetime": 0.595}, "[1-100]": {"in_quanta_of_2e2_over_h_per_nm_of_width": 20.5, "per_area_of_the_cross_section_per_fOhm_m2": 0.536, "the_bulk's_per_fOhm_m2": 0.682, "over_the_bulk's": 0.786, "quanta_with_the_chemical_potential_shifted_by_eV": {"-0.2": 21.5, "-0.1": 19.3, "+0.1": 21.0, "+0.2": 21.9}, "conductivity_over_the_bulk's_if_all_states_had_one_lifetime": 0.595}}, "density_of_states_at_the_chemical_potential_per_eV_and_atom_of_the_conductor": 0.486, "the_bulk's_density_of_states": 0.4, "work_function_eV": 4.74, "excess_energy_eV_per_atom": 0.162, "excess_energy_per_nominal_surface_J_m2": 2.8}, "PBEsol+SOC": {"lengths_scaled_by": 0.9957, "ballistic_conductance_along": {"[11-20]": {"in_quanta_of_2e2_over_h_per_nm_of_width": 20.2, "per_area_of_the_cross_section_per_fOhm_m2": 0.535, "the_bulk's_per_fOhm_m2": 0.655, "over_the_bulk's": 0.816, "quanta_with_the_chemical_potential_shifted_by_eV": {"-0.2": 22.9, "-0.1": 20.2, "+0.1": 20.9, "+0.2": 21.4}, "conductivity_over_the_bulk's_if_all_states_had_one_lifetime": 0.607}, "[1-100]": {"in_quanta_of_2e2_over_h_per_nm_of_width": 20.0, "per_area_of_the_cross_section_per_fOhm_m2": 0.529, "the_bulk's_per_fOhm_m2": 0.659, "over_the_bulk's": 0.802, "quanta_with_the_chemical_potential_shifted_by_eV": {"-0.2": 22.1, "-0.1": 19.8, "+0.1": 20.4, "+0.2": 20.9}, "conductivity_over_the_bulk's_if_all_states_had_one_lifetime": 0.607}}, "density_of_states_at_the_chemical_potential_per_eV_and_atom_of_the_conductor": 0.465, "the_bulk's_density_of_states": 0.367}}, "agreement_on_the_conductance_per_area": {"[11-20]": {"range_across_methods_as_percent_of_their_mean": 6, "it_is": "below the bulk's in every method"}, "[1-100]": {"range_across_methods_as_percent_of_their_mean": 6, "it_is": "below the bulk's in every method"}}, "inside_the_film": {"about": "In r²SCAN. The shares of the conductance along [11-20] weigh each state by its projections on the atoms' spheres, which favour d orbitals.", "layers": 18, "spacings_of_the_top_layers_in_the_bulk_and_here_A": [[1.261, 1.235], [1.261, 1.232], [2.374, 2.369]], "percent_of_the_conductance_by_layer_from_the_top": [["Ta", 7.2], ["N", 1.3], ["Ta", 7.3], ["Ta", 6.2], ["N", 1.3], ["Ta", 8.8], ["Ta", 8.8], ["N", 1.2], ["Ta", 8.0], ["Ta", 8.0], ["N", 1.2], ["Ta", 8.8], ["Ta", 8.8], ["N", 1.3], ["Ta", 6.2], ["Ta", 7.3], ["N", 1.3], ["Ta", 7.2]], "surface_states": {"about": "States with over three quarters of their weight within 5 Å of the outermost atoms. We haven't tested which of them are topological.", "percent_of_the_conductance": 1, "percent_of_the_atoms_that_lie_there": 44}}, "structure_in_r²SCAN": {"repeat_A": [[3.0754, 0.0, 0.0], [1.5377, 2.6633, 0.0]], "currents'_directions": {"[11-20]": [1.0, 0.0, 0.0], "[1-100]": [0.0, -1.0, 0.0]}, "atoms_A": [["Ta", 3.075, 1.776, 7.529], ["N", 4.613, 2.663, 8.764], ["Ta", 1.538, 0.888, 9.996], ["Ta", 3.075, 1.776, 12.365], ["N", 4.613, 2.663, 13.641], ["Ta", 1.538, 0.888, 14.914], ["Ta", 3.075, 1.776, 17.29], ["N", 4.613, 2.663, 18.546], ["Ta", 1.538, 0.888, 19.806], ["Ta", 3.075, 1.776, 22.194], ["N", 4.613, 2.663, 23.454], ["Ta", 1.538, 0.888, 24.71], ["Ta", 3.075, 1.776, 27.086], ["N", 4.613, 2.663, 28.359], ["Ta", 1.538, 0.888, 29.635], ["Ta", 3.075, 1.776, 32.004], ["N", 4.613, 2.663, 33.236], ["Ta", 1.538, 0.888, 34.471]]}, "run_times": ["r²SCAN relaxation of a bulk crystal, in VASP, 2 runs (3 atoms): 51 to 266 s each on 16 vCPUs (AMD EPYC).", "r²SCAN bands of a bulk crystal, in VASP (3 atoms): 279 s on 32 vCPUs (Intel Xeon).", "PBEsol relaxation of a bulk crystal, in VASP, 2 runs (3 atoms): 14 to 103 s each on 16 vCPUs (AMD EPYC).", "PBEsol bands of a bulk crystal, in VASP (3 atoms): 78 s on 32 vCPUs (AMD EPYC).", "RPBE relaxation of a bulk crystal, in VASP, 2 runs (3 atoms): 65 to 81 s each on 16 vCPUs (AMD EPYC).", "RPBE bands of a bulk crystal, in VASP (3 atoms): 139 s on 32 vCPUs (AMD EPYC).", "PBEsol bands with spin–orbit coupling of a bulk crystal, in VASP (3 atoms): 361 s on 32 vCPUs (Intel Xeon).", "PBEsol relaxation of a film, in VASP, 2 runs (18 atoms): 1,100 to 2,067 s each on 16 vCPUs (AMD EPYC, Intel Xeon).", "r²SCAN relaxation of a film, in VASP (18 atoms): 4,176 s on 16 vCPUs (Intel Xeon).", "r²SCAN single point of a film, in VASP, 2 runs (18 atoms): 870 to 3,544 s each on 16 vCPUs (AMD EPYC).", "r²SCAN bands of a film, in VASP (18 atoms): 6,618 s on 16 vCPUs (AMD EPYC).", "r²SCAN single point of a bulk crystal, in VASP (3 atoms): 77 s on 16 vCPUs (Intel Xeon).", "PBEsol bands of a film, in VASP (18 atoms): 4,839 s on 16 vCPUs (AMD EPYC).", "PBEsol single point of a bulk crystal, in VASP (3 atoms): 30 s on 16 vCPUs (AMD EPYC).", "RPBE bands of a film, in VASP (18 atoms): 4,275 s on 16 vCPUs (Intel Xeon).", "RPBE single point of a bulk crystal, in VASP (3 atoms): 27 s on 16 vCPUs (Intel Xeon).", "PBEsol bands with spin–orbit coupling of a film, in VASP (18 atoms): 22,812 s on 16 vCPUs (AMD EPYC)."]}